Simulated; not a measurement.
{"formula": "LaPdZn6", "space_group": "P4/mmm", "property": "orbital make-up of the electronic states", "method": {"name": "r²SCAN, with Löwdin's projections of the states", "program": "our DFT code", "known_error": "In our tests on 61 crystals, our DFT code and VASP agreed within 0.05 eV on a centre and 1 point on a share nine times in ten, but another choice of orbitals often changes a share by 10 to 60% of itself, and typically moves a centre by 0.1 eV, or by 0.3 for an early metal's d and 0.7 for a metal's p."}, "notes": ["Our DFT code projects the states on free atoms' orbitals, made orthogonal by Löwdin's method, and our own script averages over energy, so counts and shares are approximate.", "A shell's centre is the mean energy of the middle 80% of its filled states, over all its element's atoms, and its marks are the means around their 10% and 90% points. Its count includes its share of the bonds, so a formally empty shell has one too.", "In our tests against measurement (in arXiv:1505.05245 and arXiv:2007.11150), r²SCAN put the d states of Zn and Cd 1.6 to 3.2 eV too high.", "Energies are from the Fermi level, and states are counted down to −12 eV, or −17 for La 5d and Zn 3d. A shell may have gaps between its marks, so its centre is a mean and needn't be a level. Weight in a distant band can pull a mark far out, and the centre too.", "Densities of states are of both spins, and are converged to about 5%, except beside narrow peaks and in dips. Those at the Fermi level are averaged over about 0.1 eV, so beside a steep edge they take in its tail.", "The d shell of La is wide enough to take in part of the neighbours' states, so its weight in the filled states and at the Fermi level can be too high.", "The f shell of La is empty in the free atom, so its count is mixed in from other states, and its weight in the filled states and at the Fermi level depends much on the projection."], "caution": "Some of these results are doubtful; see the notes after them.", "structure": {"cell": {"a": 4.385, "c": 7.659}, "sites": [["La", "1a", 0, 0, 0], ["Pd", "1b", 0, 0, 0.5], ["Zn", "2h", 0.5, 0.5, 0.1584], ["Zn", "4i", 0, 0.5, 0.3271]], "relaxed_in": "r²SCAN", "starting_structure": "a calculated one from the Alexandria database"}, "values": {"filled_shells": {"La 5d": {"electrons_per_atom": 2.9, "centre_eV": -1.89, "lower_mark_eV": -6.0, "upper_mark_eV": -0.2}, "La 4f": {"electrons_per_atom": 0.2, "centre_eV": -1.42, "lower_mark_eV": -5.3, "upper_mark_eV": -0.2}, "Pd 4d": {"electrons_per_atom": 9.6, "centre_eV": -3.26, "lower_mark_eV": -5.2, "upper_mark_eV": -2.1}, "Zn 3d": {"electrons_per_atom": 10.0, "centre_eV": -7.33, "lower_mark_eV": -7.8, "upper_mark_eV": -6.8}}, "states_at_the_fermi_level_per_eV_per_atom": 0.5, "mean_states_per_eV_per_atom_in_ranges_from_the_fermi_level": {"−1.5 to 0 eV": 0.45, "−0.3 to 0 eV": 0.51, "0 to 0.3 eV": 0.45, "0 to 1.5 eV": 0.41}, "shares_at_the_fermi_level_percent": {"La 5d": 35, "Pd 4d": 3, "La 4f": 2, "Zn 3d": 1, "the rest": 59}, "states_at_the_fermi_level_per_eV_per_atom_of_its_element": {"La 5d": 1.4, "La 4f": 0.094, "Pd 4d": 0.11, "Zn 3d": 0.009}}, "ground_state": {"method": "r²SCAN", "program": "our DFT code", "energy_above_hull_meV_per_atom": 102, "magnetic_order": "none"}, "notes_on_the_results": {"notes": ["Within 1.5 eV of the Fermi level the density of states, per eV and atom and averaged over about 0.1 eV, is highest (0.56) at −0.55 eV. Within 1.5 eV of the Fermi level it is lowest (0.33) at +1.40 eV.", "The rest of the states lies in shells that aren't named, such as most elements' outer s, or in no orbital, as between the atoms. At the Fermi level it is so large that the named shells are a poor description. Most metals' empty p shells aren't projected on, so their neighbours' counts and shares take in part of that weight."]}, "run_times": {"this_property": ["Our DFT code, r²SCAN single point with density of states (8 atoms, 320 k-points, 2,025-point k-mesh for the density of states): 9 s on 16 vCPUs (AMD EPYC)."]}}